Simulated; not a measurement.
{"formula": "RbPbMoO5", "space_group": "C2/c", "property": "orbital make-up of the electronic states", "method": {"name": "r²SCAN, with Löwdin's projections of the states", "program": "our DFT code", "known_error": "In our tests on 61 crystals, our DFT code and VASP agreed within 0.05 eV on a centre and 1 point on a share nine times in ten, but another choice of orbitals often changes a share by 10 to 60% of itself, and typically moves a centre by 0.1 eV, or by 0.3 for an early metal's d and 0.7 for a metal's p."}, "notes": ["Our DFT code projects the states on free atoms' orbitals, made orthogonal by Löwdin's method, and our own script averages over energy, so counts and shares are approximate.", "A shell's centre is the mean energy of the middle 80% of its filled states, over all its element's atoms, and its marks are the means around their 10% and 90% points. Its count includes its share of the bonds, so a formally empty shell has one too.", "What a shell has below the lowest energy that is counted, as in the 2s bands of N, O and F, is left out, so its count can be short.", "Energies are from the Fermi level, and states are counted down to −12 eV, or −17 for Rb 4p and Pb 6s. A shell may have gaps between its marks, so its centre is a mean and needn't be a level. Weight in a distant band can pull a mark far out, and the centre too.", "Densities of states are of both spins, and are converged to about 5%, except beside narrow peaks and in dips. Those at the Fermi level are averaged over about 0.1 eV, so beside a steep edge they take in its tail.", "The empty d shell of Rb isn't projected on, though those of Ca, Sr and Ba are. So the other atoms' figures take in part of that weight, and can read up to about a fifth higher than they would beside one of those three.", "The rest of the states lies in shells that aren't named, such as most elements' outer s, or in no orbital, as between the atoms. Most metals' empty p shells aren't projected on, so their neighbours' counts and shares take in part of that weight.", "These states are calculated without spin–orbit coupling, which would split Pb 6p and Rb 4p."], "caution": "Some of these results are doubtful; see the notes after them.", "structure": {"cell": {"a": 7.783, "b": 10.48, "c": 8.073, "beta": 113.58}, "sites": [["Rb", "4e", 0, 0.3285, 0.25], ["Pb", "4a", 0, 0, 0], ["Mo", "4e", 0, 0.6858, 0.25], ["O", "4e", 0, 0.0573, 0.25], ["O", "8f", 0.0967, 0.2177, 0.6276], ["O", "8f", 0.1734, 0.414, 0.9042]], "relaxed_in": "r²SCAN", "starting_structure": "a calculated one from the Alexandria database"}, "values": {"filled_shells": {"Rb 4p": {"electrons_per_atom": 6.0, "centre_eV": -10.34, "lower_mark_eV": -10.4, "upper_mark_eV": -10.3}, "Pb 6s": {"electrons_per_atom": 1.4, "centre_eV": -6.73, "lower_mark_eV": -9.0, "upper_mark_eV": -0.9}, "Pb 6p": {"electrons_per_atom": 0.9, "centre_eV": -4.69, "lower_mark_eV": -6.4, "upper_mark_eV": -2.4}, "Mo 4d": {"electrons_per_atom": 3.5, "centre_eV": -5.66, "lower_mark_eV": -6.3, "upper_mark_eV": -4.9}, "O 2p": {"electrons_per_atom": 4.8, "centre_eV": -3.82, "lower_mark_eV": -6.1, "upper_mark_eV": -2.3}}, "states_at_the_fermi_level_per_eV_per_atom": 0.063, "mean_states_per_eV_per_atom_in_ranges_from_the_fermi_level": {"−1.5 to 0 eV": 0.083, "−0.3 to 0 eV": 0.028, "0 to 0.3 eV": 0.042, "0 to 1.5 eV": 0.051}, "shares_at_the_fermi_level_percent": {"O 2p": 47, "Pb 6s": 30, "Pb 6p": 7, "Mo 4d": 5, "the rest": 11}, "states_at_the_fermi_level_per_eV_per_atom_of_its_element": {"Pb 6s": 0.15, "Pb 6p": 0.036, "Mo 4d": 0.024, "O 2p": 0.047}}, "ground_state": {"method": "r²SCAN", "program": "our DFT code", "energy_above_hull_meV_per_atom": 79, "magnetic_order": "none"}, "notes_on_the_results": {"notes": ["Averaged over about 0.1 eV, the curve that gives the ranges' means has 0.000 at its own Fermi level, so the figures at the Fermi level depend much on how the states are smeared and sampled.", "Within 1.5 eV of the Fermi level the density of states, per eV and atom and averaged over about 0.1 eV, is highest (0.20) at −1.10 eV. It stays above half of that from −1.28 to −0.83 eV. Unaveraged, it is under 0.002, as in a gap or a very light band, from about −0.23 to +0.18 eV.", "The remaining notes are on the crystal's structure and ground state.", "The ground state's bands, in r²SCAN, touch or overlap only slightly, and that functional can close a real gap."]}, "run_times": {"this_property": ["Our DFT code, r²SCAN single point with density of states (16 atoms, 180 k-points, 1,089-point k-mesh for the density of states): 67 s on 16 vCPUs (Intel Xeon)."]}}